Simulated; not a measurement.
{"formula": "CuAu4Si", "space_group": "P4/mmm", "property": "orbital make-up of the electronic states", "method": {"name": "r²SCAN, with Löwdin's projections of the states", "program": "our DFT code", "known_error": "In our tests on 61 crystals, our DFT code and VASP agreed within 0.05 eV on a centre and 1 point on a share nine times in ten, but another choice of orbitals often changes a share by 10 to 60% of itself, and typically moves a centre by 0.1 eV, or by 0.3 for an early metal's d and 0.7 for a metal's p."}, "notes": ["Our DFT code projects the states on free atoms' orbitals, made orthogonal by Löwdin's method, and our own script averages over energy, so counts and shares are approximate.", "A shell's centre is the mean energy of the middle 80% of its filled states, over all its element's atoms, and its marks are the means around their 10% and 90% points. Its count includes its share of the bonds, so a formally empty shell has one too.", "Energies are from the Fermi level, and states are counted down to −12 eV, or −17 for Si 3p. A shell may have gaps between its marks, so its centre is a mean and needn't be a level. Weight in a distant band can pull a mark far out, and the centre too.", "Densities of states are of both spins, and are converged to about 5%, except beside narrow peaks and in dips. Those at the Fermi level are averaged over about 0.1 eV, so beside a steep edge they take in its tail.", "These states are calculated without spin–orbit coupling, which would split Au 5d."], "caution": "Some of these results are doubtful; see the notes after them.", "values": {"filled_shells": {"Cu 3d": {"electrons_per_atom": 9.8, "centre_eV": -2.47, "lower_mark_eV": -4.8, "upper_mark_eV": -1.6}, "Au 5d": {"electrons_per_atom": 9.7, "centre_eV": -4.88, "lower_mark_eV": -6.5, "upper_mark_eV": -2.8}, "Si 3p": {"electrons_per_atom": 3.1, "centre_eV": -4.82, "lower_mark_eV": -7.5, "upper_mark_eV": -0.6}}, "states_at_the_fermi_level_per_eV_per_atom": 0.38, "mean_states_per_eV_per_atom_in_ranges_from_the_fermi_level": {"−1.5 to 0 eV": 0.4, "−0.3 to 0 eV": 0.34, "0 to 0.3 eV": 0.36, "0 to 1.5 eV": 0.33}, "shares_at_the_fermi_level_percent": {"Si 3p": 24, "Au 5d": 23, "Cu 3d": 6, "the rest": 48}, "states_at_the_fermi_level_per_eV_per_atom_of_its_element": {"Cu 3d": 0.13, "Au 5d": 0.13, "Si 3p": 0.55}}, "structure": {"cell": {"a": 4.227, "c": 5.928}, "sites": [["Cu", "1a", 0, 0, 0], ["Au", "4i", 0, 0.5, 0.2537], ["Si", "1d", 0.5, 0.5, 0.5]], "relaxed_in": "r²SCAN", "starting_structure": "a calculated one from the Alexandria database"}, "ground_state": {"method": "r²SCAN", "program": "our DFT code", "energy_above_hull_meV_per_atom": 98, "magnetic_order": "none"}, "notes_on_the_results": {"notes": ["Within 1.5 eV of the Fermi level the density of states, per eV and atom and averaged over about 0.1 eV, is highest (0.57) at the lower end of that range. Within 1.5 eV of the Fermi level it is lowest (0.29) at the upper end of that range.", "The rest of the states lies in shells that aren't named, such as most elements' outer s, or in no orbital, as between the atoms. At the Fermi level it is so large that the named shells are a poor description. Most metals' empty p shells aren't projected on, so their neighbours' counts and shares take in part of that weight."]}, "run_times": {"this_property": ["Our DFT code, r²SCAN single point with density of states (6 atoms, 486 k-points, 2,816-point k-mesh for the density of states): 48 s on 4 vCPUs (Intel Xeon)."]}}